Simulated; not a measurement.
{"formula": "C6H5NS4", "space_group": "P2_1/c", "property": "Bader charges", "method": {"name": "r²SCAN+rVV10, with Bader's analysis of the density", "program": "our DFT code", "known_error": "In our tests on over 100 crystals, our DFT code's and VASP's mean charges of an element differed by 0.01 e in the median, and by about 0.3 e at most, in perchlorates, where our DFT code's match a calculation with all the electrons."}, "notes": ["Sites are numbered by element in the order of the structure's list, and are given only where an element's atoms differ by 0.05 e or more.", "A Bader charge is not an oxidation state: in a salt it's usually smaller, and in an alloy it also counts how the atoms share the space.", "Our own script averages the atoms' charges, and gives any maximum of the density on a bond between two like atoms of a non-metal or metalloid to those atoms.", "The remaining notes are on the crystal's structure and ground state.", "In a crystal of molecules, the gap in r²SCAN+rVV10 was typically 35 to 45% narrower than by G₀W₀ in our tests."], "values": {"mean_charges_e": {"C": -0.04, "H": 0.11, "N": -1.33, "S": 0.25}, "charges_of_unlike_sites_e": {"C1": -0.17, "C2": -0.33, "C3": -0.09, "C4": 0.09, "C5": -0.68, "C6": 0.95, "H1": 0.1, "H2": 0.17, "H3": 0.1, "H4": 0.06, "H5": 0.13, "S1": 0.16, "S2": 0.39, "S3": 0.31, "S4": 0.13}, "mean_basin_volumes_Å3": {"C": 10.1, "H": 5.7, "N": 21.0, "S": 25.5}}, "structure": {"cell": {"a": 5.269, "b": 10.381, "c": 15.547, "beta": 94.53}, "sites": [["C", "4e", 0.0194, 0.0901, 0.2371], ["C", "4e", 0.054, 0.5804, 0.3481], ["C", "4e", 0.158, 0.6989, 0.5062], ["C", "4e", 0.2825, 0.6758, 0.9795], ["C", "4e", 0.3517, 0.0758, 0.7694], ["C", "4e", 0.4866, 0.1472, 0.4671], ["H", "4e", 0.0748, 0.7104, 0.5678], ["H", "4e", 0.1735, 0.1502, 0.2643], ["H", "4e", 0.1502, 0.5954, 0.9835], ["H", "4e", 0.2936, 0.6196, 0.513], ["H", "4e", 0.3339, 0.6806, 0.9125], ["N", "4e", 0.2983, 0.1266, 0.4261], ["S", "4e", 0.1048, 0.1526, 0.07], ["S", "4e", 0.1395, 0.4958, 0.1935], ["S", "4e", 0.3034, 0.027, 0.8732], ["S", "4e", 0.4253, 0.6813, 0.7509]], "relaxed_in": "r²SCAN+rVV10", "starting_structure": "a measured one from the Crystallography Open Database"}, "ground_state": {"method": "r²SCAN+rVV10", "program": "our DFT code", "energy_above_hull_meV_per_atom": 276, "magnetic_order": "none"}, "notes_on_the_results": {"notes": ["The remaining notes are on the crystal's structure and ground state.", "Its volume ends 8% smaller than in the measured structure from which it began. The calculation leaves out thermal and zero-point expansion."]}, "run_times": {"this_property": ["Our DFT code, r²SCAN+rVV10 single point with Bader charges (64 atoms, 48 k-points): 38 s on 16 vCPUs (AMD EPYC)."]}}